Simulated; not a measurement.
{"formula": "Y2GeO5", "space_group": "C2/c", "property": "Seebeck coefficient against doping and temperature", "of": {"carriers": "holes"}, "method": {"name": "Boltzmann equation at a constant relaxation time, on r²SCAN's bands with spin–orbit coupling", "program": "The DFT code and BoltzTraP2 26.3.1", "known_error": "In our only tests with gaps over 1 eV in r²SCAN, on three oxides and TiCoSb, whose gaps reach 2.2 eV, it fell short of all 14 measured coefficients, typically by a third. Our checks add no k-points between the lines that a note describes, so a value can occasionally be off by several times what they show, above all where many bands cross near an edge, as in a supercell."}, "notes": ["Each mass is that of one parabolic band with as many holes and the same conductivity or Seebeck coefficient.", "While one sign of carrier conducts, the coefficient depends on how the relaxation time changes with energy, and not on its length. The second set of values has scattering in proportion to the density of states, which in doped crystals missed measurements by more, nearly always falling short, and sometimes had the wrong sign.", "The highest power factor is sought among the dopings of 10¹⁷ to 10²¹ per cm³ that give the coefficient the carriers' own sign, and leave the Fermi level within 0.5 eV of the gap.", "Doping only moves the Fermi level in the static crystal's bands, which is crude at 10²¹ per cm³. Phonon drag and polarons are left out, and whether the crystal can be so doped or so heated isn't calculated.", "The remaining notes are on the crystal's structure and ground state.", "The gap in r²SCAN is typically 20 to 30% too narrow, by our tests."], "caution": "Some of these results are doubtful; see the notes after them.", "values": {"net_doping_per_cm3": [1e+18, 1e+19, 1e+20, 1e+21], "seebeck_coefficient_microvolt_per_K": {"300 K": [709, 510, 312, 112], "600 K": [749, 551, 352, 149], "900 K": [783, 584, 386, 187]}, "seebeck_coefficient_with_scattering_by_density_of_states_microvolt_per_K": {"300 K": [703, 505, 308, 121], "600 K": [747, 549, 350, 145], "900 K": [769, 570, 371, 168]}, "seebeck_coefficient_by_axis_microvolt_per_K": {"best conducting": {"300 K": [712, 513, 315, 115], "600 K": [746, 547, 348, 142], "900 K": [770, 572, 373, 171]}, "second": {"300 K": [678, 480, 280, 73], "600 K": [754, 555, 358, 175], "900 K": [830, 632, 435, 250]}, "third": {"300 K": [null, null, null, null], "600 K": [null, null, null, null], "900 K": [null, null, null, null]}}, "conductivity_over_relaxation_time_1e18_per_ohm_m_s": {"300 K": [0.0071, 0.071, 0.7, 6.3], "600 K": [0.0053, 0.053, 0.53, 4.7], "900 K": [0.0038, 0.038, 0.38, 3.4]}, "conductivity_over_relaxation_time_by_axis_1e18_per_ohm_m_s": {"best conducting": {"300 K": [0.019, 0.19, 1.9, 17], "600 K": [0.014, 0.14, 1.4, 13], "900 K": [0.01, 0.099, 0.98, 8.6]}, "second": {"300 K": [0.0021, 0.021, 0.2, 1.4], "600 K": [0.0013, 0.013, 0.13, 1.1], "900 K": [0.0011, 0.011, 0.11, 1.0]}, "third": {"300 K": [null, null, null, null], "600 K": [null, null, null, null], "900 K": [null, null, null, null]}}, "fermi_level_below_the_valence_band_top_eV": {"300 K": [-0.16, -0.1, -0.04, 0.04], "600 K": [-0.36, -0.25, -0.12, 0.01], "900 K": [-0.59, -0.41, -0.23, -0.04]}, "conductivity_mass_in_electron_masses": {"300 K": [4.0, 4.0, 4.0, 4.5], "600 K": [5.3, 5.3, 5.3, 6.0], "900 K": [7.3, 7.3, 7.4, 8.3]}, "seebeck_mass_in_electron_masses": {"300 K": [5.3, 5.3, 5.2, 4.1], "600 K": [3.6, 3.6, 3.6, 3.0], "900 K": [3.1, 3.1, 3.1, 2.9]}, "highest_power_factor_over_relaxation_time_1e10_W_per_m_K2_s": {"300 K": 10, "600 K": 11, "900 K": 12}, "doping_at_that_power_factor_per_cm3": {"300 K": 4e+20, "600 K": 6e+20, "900 K": 9e+20}, "seebeck_coefficient_at_that_power_factor_microvolt_per_K": {"300 K": 182, "600 K": 194, "900 K": 197}, "gap_of_these_bands_eV": 4.82}, "structure": {"cell": {"a": 14.874, "b": 6.837, "c": 10.466, "beta": 121.89}, "sites": [["Y", "8f", 0.0351, 0.2422, 0.4648], ["Y", "8f", 0.1376, 0.1281, 0.837], ["Ge", "8f", 0.1847, 0.4056, 0.3086], ["O", "8f", 0.0168, 0.0973, 0.8973], ["O", "8f", 0.0841, 0.4958, 0.1344], ["O", "8f", 0.1167, 0.2028, 0.3232], ["O", "8f", 0.1965, 0.1541, 0.6757], ["O", "8f", 0.2042, 0.4259, 0.9461]], "relaxed_in": "r²SCAN", "starting_structure": "a measured one from the Crystallography Open Database"}, "ground_state": {"method": "r²SCAN", "program": "dft", "energy_above_hull_meV_per_atom": 0, "magnetic_order": "none"}, "notes_on_the_results": {"notes": ["The bands have a gap of 4.82 eV, against a gap of 4.82 eV without spin–orbit coupling.", "Within 0.3 eV of their top, the valence bands have maxima at Γ (one valley), at a point near k = (0.14, 0.19, −0.47) (one valley, 0.18 eV lower), at a point near k = (1, 0.28, 0) (2 valleys, 0.28 eV lower) and at Γ (one valley, 0.30 eV lower). Here k is in the reciprocal axes of the conventional cell. Valleys with a barrier of under 15 meV between them count as one. Where two bands cross, the interpolation can make the crossing look like a valley.", "The sums count the calculated bands' states within 1.2 eV of the band edges, with BoltzTraP2's limit on the Fermi function's argument (fd._FD_XMAX) set to 60. For the second set, our script finds the mean squared velocity at each energy in bins of 0.005 meV, on up to eight randomly shifted k-meshes.", "BoltzTraP2 interpolated the bands from 1,276 k-points that symmetry leaves distinct, and misses further points near the edges by about 1 meV. The crystal's lattice planes lie up to 8.9 Å apart, so each k-point near a band edge was put on a line of 16 across the zone, at right angles to those planes. As a check, the sums were repeated with lines of half as many, and with a Fourier series that is smoother from one line to the next, each time with other random shifts. That changes the given tables of Seebeck coefficients and conductivities by 4% or less, with a coefficient's size taken as at least 86 μV/K and at most 500. Any that it changes by over 5%, or doesn't give, is null, as is an axis's coefficient wherever its conductivity is. So is any mass or power factor that rests on one, or itself changes by over 10%, or whose best doping isn't settled.", "The values without an axis are for grains of all orientations side by side. In so low a symmetry the axes are the conductivity's principal ones, which are found anew at each doping and temperature. It can conduct under 5% as well along the third as it does at best, so the coefficient there is of little use."]}, "run_times": {"this_property": ["r²SCAN+SOC single point with band energies, 11 runs (32 atoms, 24 k-points): from 29 s (bands at 12 k-points) to 5.9 min (bands at 147 k-points) on 16 vCPUs, summing to 28 min.", "BoltzTraP2, band interpolation and Boltzmann transport, 3 runs (32 atoms, 26 bands): from 27 s (644 irreducible k-points) to 32 s (1,276 irreducible k-points) on 4 vCPUs (AMD EPYC), summing to 87 s.", "BoltzTraP2, band interpolation and search for valleys (32 atoms, 26 bands, 107 irreducible k-points): 4 s on 4 vCPUs (Intel Xeon).", "Together these used 7.6 vCPU-hours."]}}